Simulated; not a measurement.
{"formula": "Ag5Au4Zn4", "space_group": "I4/m", "property": "relaxed structure and formation energy", "method": {"name": "r²SCAN", "program": "dft", "known_error": "On alloys and other crystals with few anions or none in our tests, it missed measured formation enthalpies by 0.05 eV per atom and volumes by 1.5% on average. Its competing phases and elements may have used any of our builds. Put on one zero, their energies agreed within 0.13 meV per atom in nine of ten, but about one magnetic run in fifty ended in another state."}, "notes": ["A learned potential took the relaxation's first steps, and DFT finished it. No distortion of lower symmetry was looked for, except any that an order of spins or orbitals brings, so the crystal may be unstable against one.", "The values with spin–orbit coupling rest on a further run, with no atom moved. All the others leave it out.", "The hull is built from a list of measured and predicted phases of these elements, in the same method. Most of those were relaxed by a learned potential and then loosely by DFT, which in a few left the potential's cell as it was.", "In our tests the cohesive energies of 22 transition metals missed by 0.4 eV per atom on average, and a compound carries its elements' errors in proportion.", "The states at the Fermi level are averaged over about 0.1 eV.", "A label such as Ag1 counts that element's sites, in the structure's order.", "The formation energy is relative to fcc Ag, fcc Au and hcp Zn.", "Our list of phases has no other structure of this formula, so none was compared."], "structure": {"cell": {"a": 10.194, "c": 4.084}, "sites": [["Ag", "2a", 0, 0, 0], ["Ag", "8h", 0.3116, 0.4465, 0], ["Au", "8h", 0.0916, 0.6226, 0], ["Zn", "8h", 0.142, 0.2359, 0]], "relaxed_in": "r²SCAN", "before_relaxation": {"source": "a calculated one from the Alexandria database", "space_group": "I4/m", "cell": {"a": 10.255, "c": 4.177}, "sites": [["Ag", "2a", 0, 0, 0], ["Ag", "8h", 0.3113, 0.4444, 0], ["Au", "8h", 0.0914, 0.6219, 0], ["Zn", "8h", 0.1403, 0.2352, 0]]}}, "values": {"formation_energy_eV_per_atom": -0.101, "energy_above_hull_meV_per_atom": 55, "cohesive_energy_eV_per_atom": 2.71, "band_gap_eV": 0.0, "states_at_fermi_level_per_eV_per_atom": 0.25, "unenhanced_sommerfeld_coefficient_mJ_per_K2_per_mol_of_atoms": 0.59, "density_g_per_cm3": 12.43, "volume_Å3_per_atom": 16.32, "magnetic_order": "none", "formation_energy_with_spin_orbit_eV_per_atom": -0.103, "band_gap_with_spin_orbit_eV": 0.0, "states_at_fermi_level_with_spin_orbit_per_eV_per_atom": 0.25, "dimensions_of_bonding": 3, "is_polar": false, "nearest_neighbours_Å": {"Au–Zn": 2.7, "Ag–Zn": 2.76}, "neighbours": {"Ag1": "4 Zn at 2.81 Å and 8 Ag at 2.86 Å [cuboctahedron]", "Ag2": "5 Zn (1 at 2.76, 2 at 2.80 and 2 at 2.89 Å), 4 Ag (2 at 2.82 and 2 at 2.86 Å) and 3 Au (2 at 2.83 and 1 at 2.87 Å) [cuboctahedron]", "Au": "4 Zn (2 at 2.70, 1 at 2.78 and 1 at 2.81 Å), 3 Ag (2 at 2.83 and 1 at 2.87 Å) and 5 Au (4 at 3.01 and 1 at 3.12 Å) [cuboctahedron]", "Zn": "4 Au (2 at 2.70, 1 at 2.78 and 1 at 2.81 Å), 6 Ag at 2.76 to 2.89 Å and 2 Zn at 3.02 Å [cuboctahedron]"}, "lowest_mixture_of_other_formulas": [{"formula": "AgAuZn", "space_group": "P6_3/mmc", "share_of_atoms": 0.923, "formation_energy_eV_per_atom": -0.169, "structure_is_by_analogy": true}, {"formula": "Ag", "share_of_atoms": 0.077}], "energy_above_that_mixture_meV_per_atom": 55}, "notes_on_the_results": {"notes": ["No lower state came from starting with parallel spins."]}, "run_times": {"relaxation_and_ground_state": ["The learned potential PET-MAD, first guess at the structure, which DFT may not use (13 atoms): 22 s on 4 vCPUs (Intel Xeon).", "r²SCAN single point, 4 runs (13 atoms): from 12 s (160 k-points, light settings) to 19 s (160 k-points, spin-polarised, light settings) on 4 vCPUs (Intel Xeon), summing to 69 s.", "r²SCAN single point (13 atoms, 648 k-points): 18 s on 16 vCPUs (Intel Xeon).", "r²SCAN relaxation, 2 runs (13 atoms): 11 s (180 k-points, 6 steps) and 21 s (648 k-points, 5 steps) on 16 vCPUs (Intel Xeon).", "r²SCAN single point with band energies (13 atoms, 320 k-points, bands at 166 k-points): 21 s on 16 vCPUs (Intel Xeon).", "r²SCAN single point with density of states (13 atoms, 81 k-points, 648-point k-mesh for the density of states): 18 s on 16 vCPUs (AMD EPYC).", "r²SCAN+SOC single point with density of states (13 atoms, 81 k-points, 648-point k-mesh for the density of states): 31 s on 16 vCPUs (Intel Xeon).", "Together these used 38 vCPU-minutes."]}}